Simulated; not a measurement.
{"series": "desorption of a radical, as the crystal changes (reaction: Al(CH₃)₂* → AlCH₃* + CH₃(g); face: (110); cover of the other sites: none; group's atom: the anion; other atom's group: CH₃)", "what_changes": "the crystal", "about": "These values are gathered from the members' own records, and the series may have further members that aren't given here. A pair of members is compared in the methods that have both. The methods disagree on it if two put it in opposite orders, each by more than any stated margin, and it's otherwise too close to tell if one is within that margin. Signs are counted likewise. A percentage is null where the mean size is within the margin. Agreement between methods doesn't show that they're right.", "quantities": [{"quantity": "the desorption energy, in eV", "methods_and_checks": ["Plane-wave PAW DFT on slabs in the DFT code, with no zero-point terms. A learned potential proposed the structures, r²SCAN+rVV10 converged them, and any other method is a single point on those. Too few measurements were found to check this sort of step. Against the measured barrier to methyl's desorption from GaAs(001), whose face and coverage needn't be ours, r²SCAN+rVV10 was 0.37 eV too low (19% of its size). On the same structures the error was 0.26 eV (13%) in HSE06-D3(BJ), 0.36 eV (18%) in rev-vdW-DF2, 0.74 eV (38%) in RPBE. RPBE has no dispersion term, so can put a state that dispersion binds, as it does a large adsorbed molecule, far too high. The methods' agreement is therefore also counted without it."], "members": [{"member": "AlAs, at a surface As atom", "r²SCAN+rVV10": 2.97, "HSE06-D3(BJ)": 3.09, "rev-vdW-DF2": 3.12, "RPBE": 2.52}, {"member": "GaAs, at a surface As atom", "r²SCAN+rVV10": 2.96, "HSE06-D3(BJ)": 3.13, "rev-vdW-DF2": 2.98}, {"member": "GaP, at a surface P atom", "r²SCAN+rVV10": 2.59, "HSE06-D3(BJ)": 2.78, "rev-vdW-DF2": 2.64, "RPBE": 1.95}, {"member": "GaSb, at a surface Sb atom", "note": "Its own record lists a doubt.", "r²SCAN+rVV10": 2.67, "HSE06-D3(BJ)": 2.92, "rev-vdW-DF2": 2.68, "RPBE": 2.08}, {"member": "InAs, at a surface As atom", "r²SCAN+rVV10": 2.77, "HSE06-D3(BJ)": 2.97, "rev-vdW-DF2": 2.79, "RPBE": 2.29}, {"member": "InP, at a surface P atom", "r²SCAN+rVV10": 2.75, "HSE06-D3(BJ)": 2.94, "rev-vdW-DF2": 2.78}]}]}